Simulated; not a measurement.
{"formula": "Ag12ZnAl6", "space_group": "R-3", "property": "orbital make-up of the electronic states", "method": {"name": "r²SCAN, with Löwdin's projections of the states", "program": "our DFT code", "known_error": "In our tests on 61 crystals, our DFT code and VASP agreed within 0.05 eV on a centre and 1 point on a share nine times in ten, but another choice of orbitals often changes a share by 10 to 60% of itself, and typically moves a centre by 0.1 eV, or by 0.3 for an early metal's d and 0.7 for a metal's p."}, "notes": ["Our DFT code projects the states on free atoms' orbitals, made orthogonal by Löwdin's method, and our own script averages over energy, so counts and shares are approximate.", "A shell's centre is the mean energy of the middle 80% of its filled states, over all its element's atoms, and its marks are the means around their 10% and 90% points. Its count includes its share of the bonds, so a formally empty shell has one too.", "In our tests against measurement (in arXiv:1505.05245 and arXiv:2007.11150), r²SCAN put the d states of Zn and Cd 1.6 to 3.2 eV too high.", "Energies are from the Fermi level, and states are counted down to −12 eV, or −17 for Zn 3d and Al 3p. A shell may have gaps between its marks, so its centre is a mean and needn't be a level. Weight in a distant band can pull a mark far out, and the centre too.", "Densities of states are of both spins, and are converged to about 5%, except beside narrow peaks and in dips. Those at the Fermi level are averaged over about 0.1 eV, so beside a steep edge they take in its tail."], "caution": "Some of these results are doubtful; see the notes after them.", "values": {"filled_shells": {"Ag 4d": {"electrons_per_atom": 9.8, "centre_eV": -5.58, "lower_mark_eV": -6.9, "upper_mark_eV": -4.2}, "Zn 3d": {"electrons_per_atom": 10.0, "centre_eV": -7.86, "lower_mark_eV": -7.9, "upper_mark_eV": -7.1}, "Al 3p": {"electrons_per_atom": 2.6, "centre_eV": -3.9, "lower_mark_eV": -7.7, "upper_mark_eV": -0.7}}, "states_at_the_fermi_level_per_eV_per_atom": 0.24, "mean_states_per_eV_per_atom_in_ranges_from_the_fermi_level": {"−1.5 to 0 eV": 0.27, "−0.3 to 0 eV": 0.24, "0 to 0.3 eV": 0.24, "0 to 1.5 eV": 0.29}, "shares_at_the_fermi_level_percent": {"Al 3p": 43, "Ag 4d": 11, "the rest": 46}, "states_at_the_fermi_level_per_eV_per_atom_of_its_element": {"Ag 4d": 0.043, "Zn 3d": 0.002, "Al 3p": 0.32}}, "structure": {"cell": {"a": 12.422, "c": 6.995}, "sites": [["Ag", "18f", 0.0114, 0.1387, 0.6668], ["Ag", "18f", 0.0667, 0.5646, 0.6703], ["Zn", "3a", 0, 0, 0], ["Al", "18f", 0.0326, 0.2775, 0.329]], "relaxed_in": "r²SCAN", "starting_structure": "a calculated one from the Alexandria database"}, "ground_state": {"method": "r²SCAN", "program": "our DFT code", "energy_above_hull_meV_per_atom": 32, "magnetic_order": "none"}, "notes_on_the_results": {"notes": ["Within 1.5 eV of the Fermi level the density of states, per eV and atom and averaged over about 0.1 eV, is highest (0.33) at +0.85 eV. Within 1.5 eV of the Fermi level it is lowest (0.23) at −0.30 eV.", "The rest of the states lies in shells that aren't named, such as most elements' outer s, or in no orbital, as between the atoms. At the Fermi level it is so large that the named shells are a poor description. Most metals' empty p shells aren't projected on, so their neighbours' counts and shares take in part of that weight."]}, "run_times": {"this_property": ["Our DFT code, r²SCAN single point with density of states (19 atoms, 6×6×6 k-mesh, 11×11×11 k-mesh for the density of states): 89 s on 16 vCPUs (Intel Xeon)."]}}